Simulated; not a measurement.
{"material": "amorphous Ge₁₇Te₆₄Se₁₉", "nominal_atomic_percent": {"Ge": 17.0, "Se": 19.0, "Te": 64.0}, "how_its_cells_were_made": "A learned potential (a NEP) cooled 6 melts of about 100 atoms (starting temperature 1200 K) at 0.7 K/ps, under 0.3 GPa, and another, PET-MAD, annealed them. VASP, in r²SCAN+rVV10 without spin, then relaxed each glass's atoms and volume at 0 K. The melts were cooled under a load, which was chosen to bring six trial glasses near their measured densities. So fast a quench leaves more disorder than a real glass has, and the composition may really crystallise or unmix.", "cell": "Number 6 of 6. One cell's values scatter about the glass's.", "atoms_in_the_cell": {"Ge": 17, "Se": 19, "Te": 64}, "structure": {"method": "A learned potential's quench, last relaxed in r²SCAN+rVV10 by our DFT code.", "cubic_cell_side_angstrom": 15.038, "positions_angstrom": {"Ge": [[6.92, 7.28, 12.76], [0.91, 7.77, 7.62], [6.42, 5.24, 6.9], [4.13, 9.82, 4.57], [14.27, 12.36, 4.2], [3.05, 6.82, 6.75], [5.5, 4.07, 13.25], [0.28, 7.11, 9.89], [1.09, 14.37, 12.32], [9.3, 5.18, 8.24], [10.55, 2.95, 11.01], [3.63, 12.39, 14.0], [8.93, 0.26, 15.01], [4.44, 9.06, 14.93], [5.53, 13.61, 8.45], [12.97, 5.68, 7.97], [0.93, 11.14, 9.13]], "Se": [[10.12, 5.26, 10.47], [5.88, 11.91, 13.48], [8.7, 2.4, 12.34], [2.46, 10.35, 14.61], [0.47, 10.05, 7.01], [6.65, 5.25, 11.54], [11.27, 8.8, 7.44], [4.76, 8.4, 6.53], [3.25, 13.44, 11.91], [3.14, 13.9, 0.74], [4.06, 7.19, 1.33], [4.69, 8.09, 12.77], [7.8, 7.0, 7.81], [7.62, 6.89, 14.99], [12.96, 7.11, 9.88], [11.03, 5.45, 6.64], [7.89, 3.4, 7.5], [1.19, 1.0, 14.01], [14.47, 6.45, 6.29]], "Te": [[14.71, 11.5, 1.69], [13.65, 11.5, 10.46], [6.57, 9.33, 3.49], [12.4, 14.22, 3.58], [10.64, 8.24, 14.36], [12.11, 5.4, 2.79], [13.41, 7.82, 2.57], [9.45, 8.97, 5.56], [12.61, 14.64, 6.39], [11.05, 1.45, 0.93], [1.58, 2.93, 12.19], [1.25, 14.11, 4.61], [3.48, 3.25, 1.48], [6.93, 12.62, 10.47], [1.74, 13.48, 8.29], [12.76, 2.47, 12.37], [4.01, 11.66, 7.6], [2.99, 4.95, 13.44], [14.68, 12.31, 13.01], [6.48, 10.52, 0.6], [8.74, 5.56, 3.86], [12.13, 11.16, 7.62], [13.37, 4.89, 13.68], [1.22, 8.44, 11.87], [3.42, 12.24, 2.72], [5.28, 1.52, 12.75], [12.19, 12.27, 0.8], [9.38, 11.86, 13.56], [1.12, 4.61, 9.51], [13.53, 3.53, 4.36], [4.09, 0.66, 9.1], [6.57, 1.19, 0.73], [14.96, 1.07, 6.2], [4.23, 5.13, 8.36], [7.16, 11.64, 5.26], [10.77, 10.42, 3.64], [10.85, 1.67, 8.76], [2.99, 9.88, 10.14], [13.73, 3.33, 8.83], [0.77, 4.03, 1.0], [5.33, 13.63, 4.34], [7.3, 14.4, 6.72], [8.97, 12.86, 1.04], [2.57, 5.45, 4.54], [9.63, 2.88, 3.68], [9.07, 14.76, 12.47], [14.68, 7.55, 0.14], [10.69, 5.46, 14.2], [0.2, 0.32, 10.06], [6.71, 9.97, 9.57], [2.48, 8.21, 3.05], [6.38, 1.81, 10.2], [14.36, 2.05, 2.17], [3.13, 2.96, 5.97], [12.19, 14.3, 9.77], [3.2, 1.48, 3.58], [10.06, 12.45, 9.11], [8.52, 8.9, 11.39], [13.06, 8.88, 13.28], [6.07, 5.29, 4.29], [9.85, 12.95, 4.47], [7.45, 1.27, 3.46], [6.94, 4.28, 0.41], [12.59, 14.72, 14.44]]}}, "density": {"method": "The volume that VASP's r²SCAN+rVV10 gave after the learned potential's quench.", "known_error": "It was about 4% under the measured density in 32 chalcogenide glasses and films.", "g_per_cm3": 5.32}, "thermal_conductivity": {"method": "Calculated by the harmonic theory of Allen and Feldman, in r²SCAN+rVV10 without spin, by our plane-wave PAW DFT code. That relaxed the cell's atoms again at its volume, to 0.003 eV/Å, and found its force constants by perturbation theory, at 300 eV and Γ. They were interpolated to 4×4×4 wavevectors. The long-ranged forces of the Born charges are left out in this cell, where the filled and empty levels at that k-point, which may be a defect's, lie within 0.5 eV, and the levels there are smeared by 0.05 eV. A mode's diffusivity sums its couplings to the others by the heat flux, and we gave that sum's delta function a Gaussian's standard deviation of 0.28 meV, which is four spacings of the lower half of the modes. The modes have Bose–Einstein statistics, and the structure is frozen at every temperature. Anharmonicity, the long free paths of sound waves, any electrons' heat and a film's interfaces are left out.", "known_error": "It usually reads low, and it failed its check on changes. For about 35 chalcogenide glasses and films at room temperature, it gave a median of about 0.75 of the measured value, and 0.6 to 1.15 for eight in ten. Most bulk selenides read about 0.7, as did Ge₂Sb₂Te₅, the best-measured film, while one laboratory's films and two Te-rich glasses mostly read high. It followed the changes among bulk Ge–Ga–Se glasses, but among like tellurides it did worse than assuming none. Other temperatures are unchecked, and many such glasses soften or crystallise below 600 K.", "at_300_k_w_per_m_k": 0.127, "along_x_y_and_z_at_300_k_w_per_m_k": [0.139, 0.124, 0.117], "by_temperature_w_per_m_k": {"100 K": 0.12, "150 K": 0.124, "200 K": 0.126, "250 K": 0.127, "300 K": 0.127, "400 K": 0.127, "500 K": 0.128, "600 K": 0.128}}, "run_times": ["r²SCAN+rVV10 relaxation, perturbation theory and Allen–Feldman sums in our DFT code (100 atoms): 2,807 s on 16 vCPUs (AMD EPYC)."]}